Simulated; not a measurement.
{"formula": "MgVF4", "space_group": "Cmmm", "property": "band gap", "method": {"name": "HSE06, without phonons or spin–orbit coupling", "program": "dft", "known_error": "In our tests on 44 magnetic insulators of 3d metals, HSE06 missed the measured gap, mostly an edge of absorption, by 0.7 eV on average, and was usually too wide."}, "notes": ["Whether the gap is direct is judged in the zone of the magnetic cell, which is twice as large as the crystal's primitive cell and folds its bands.", "Excitations within a partly filled d shell can absorb light far below this gap.", "The remaining notes are on the crystal's structure and ground state.", "r²SCAN+U can choose the wrong magnetic order, or give one to a crystal that really has none."], "structure": {"cell": {"a": 6.733, "b": 6.71, "c": 3.103}, "sites": [["Mg", "2a", 0, 0, 0], ["V", "2c", 0.5, 0, 0.5], ["F", "4g", 0.2931, 0, 0], ["F", "4j", 0, 0.1896, 0.5]], "relaxed_in": "r²SCAN+U (U = 1 eV on V)", "starting_structure": "a calculated one from the Alexandria database"}, "values": {"band_gap_eV": 4.01, "gap_type": "indirect", "least_direct_gap_eV": 4.05, "sizes_of_the_largest_moments_within_atomic_spheres_μB": {"V": 2.29}}, "ground_state": {"method": "r²SCAN+U", "program": "dft", "energy_above_hull_meV_per_atom": 5, "band_gap_eV": 3.01, "magnetic_order": "antiferromagnetic"}, "run_times": {"this_property": ["HSE06 single point with band energies (12 atoms, 36 k-points, bands at 4 k-points, spin-polarised): 53 s on 16 vCPUs (Intel Xeon)."]}}